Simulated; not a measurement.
{"formula": "GdHBrF", "space_group": "R-3m", "property": "refractive index and optical absorption", "method": {"name": "r²SCAN+rVV10 by independent particles, moved to HSE06's gap, without excitons, local fields, phonons or spin–orbit coupling", "program": "dft", "known_error": "We have no test on magnets, and in our tests on 54 other crystals with direct gaps over 1.2 eV, it missed the refractive index measured below the gap by 3% on average."}, "notes": ["In a magnet one shift for all transitions is crude, and those within an ion's own shell, which colour many such crystals, are missing. Local fields would lower the index and the absorption most for light polarised perpendicular to its layers. In our tests on four layered semiconductors, that index less the one within the layers was 0.2 to 0.6 too high, so a large birefringence may be half the real one, and a small one many times too small or of the wrong sign. r²SCAN+rVV10 misplaces the f levels of Gd, so the transitions from or to them are unreliable.", "The onsets rest on HSE06's gap, which is too narrow in such halides, and leave out excitons, which lower a real edge and so take back part of that error. In our tests on five, that gap lay from 1.5 eV under the measured edge of absorption to 0.3 above it.", "The remaining notes are on the crystal's structure and ground state.", "The gap of a halide in r²SCAN+rVV10 is typically 25 to 35% too narrow, by our tests.", "r²SCAN+rVV10 can choose the wrong magnetic order, or give one to a crystal that really has none."], "structure": {"cell": {"a": 3.838, "c": 31.765}, "sites": [["Gd", "6c", 0, 0, 0.1119], ["H", "6c", 0, 0, 0.4469], ["Br", "6c", 0, 0, 0.2834], ["F", "6c", 0, 0, 0.1865]], "relaxed_in": "r²SCAN+rVV10", "starting_structure": "a calculated one, made by putting other elements into a structure from the Materials Project or the Crystallography Open Database and relaxing it with the learned potential PET-OMat"}, "values": {"refractive_index_at_long_wavelengths": 1.91, "electronic_permittivity": 3.64, "refractive_index_at_589_nm": 1.94, "refractive_index_at_589_nm_by_polarisation": {"across c": 1.97, "along c": 1.88}, "birefringence_at_long_wavelengths": 0.077, "birefringence_at_589_nm": 0.084, "abbe_number": 42, "onset_of_direct_absorption_at_1_per_μm_eV": 5.52, "onset_above_band_gap_eV": 0.09, "onset_of_direct_absorption_at_10_per_μm_eV": 5.84, "direct_absorption_at_589_nm_per_μm": 0, "efficiency_of_an_ideal_solar_cell_0.5_μm_thick_by_direct_absorption_percent": 0.0}, "ground_state": {"method": "r²SCAN+rVV10", "program": "dft", "energy_above_hull_meV_per_atom": 38, "magnetic_order": "antiferromagnetic"}, "notes_on_the_results": {"notes": ["Every transition is moved up by 1.87 eV, which makes the least direct gap 5.43 eV, as in HSE06. That is also its band gap.", "The transition across r²SCAN+rVV10's least direct gap is weak: its Kane energy 2|p|²/m is 0.02 eV, as a mean over polarisations (0.00 across c and 0.07 along c). That is summed over the 2 transitions within about 0.03 eV of the lowest. The first transition at that point whose mean Kane energy is 1 eV or more lies 1.45 eV higher.", "The polarisations' onsets lie close together: their spread, from where one reaches 1 per μm to where all do, is 0.05 eV.", "Up to 12 eV, the mean ε₂, smoothed by 0.1 eV, has peaks of 1.5 at 6.3 eV and 6.6 at 8.6 eV."]}, "run_times": {"this_property": ["HSE06 single point with band energies (32 atoms, 15 k-points, bands at 5 k-points, spin-polarised): 68 s on 16 vCPUs (Intel Xeon Platinum 8488C).", "r²SCAN+rVV10 single point with independent-particle optics (32 atoms, 128 k-points, 337 bands, k·p interpolation between the k-points, spin-polarised): 3.1 min on 16 vCPUs (AMD EPYC).", "r²SCAN+rVV10 single point with independent-particle optics (32 atoms, 128 k-points, 1 k-point for the optics, 156 empty bands, spin-polarised): 84 s on 16 vCPUs (AMD EPYC).", "Together these used 91 vCPU-minutes."]}}